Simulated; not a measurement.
{"series": "Ions by the loss of F from InFClₙ, in the gas", "what_changes": "the number of Cl ligands, n", "about": "These values are gathered from the members' own records, and the series may have further members that aren't given here. A pair of members is compared in the methods that have both. The methods disagree on it if two put it in opposite orders, each by more than any stated margin, and it's otherwise too close to tell if one is within that margin. Signs are counted likewise. A percentage is null where the mean size is within the margin. Agreement between methods doesn't show that they're right.", "quantities": [{"quantity": "the threshold at 0 K of dissociative attachment, with the electron on what is lost, in eV", "methods_and_checks": ["A threshold is the least energy that an electron has to bring for the parts at rest, with no barrier or resonance calculated, and a negative one means that the step gives out energy. Single points in PySCF, in a triple-zeta basis with diffuse functions (quadruple zeta for CCSD(T)), on ωB97X-D3(BJ) structures, with a shared spin–orbit shift and, unless the value is vertical, zero-point energy. A member may never have been made. Each ion has the lowest form that any start reached. Other isomers weren't searched for, and may lie lower. Thresholds of attachment aren't checked against measurements."], "members": [{"member": "e⁻ + InF → In + F⁻", "ωB97M-V": 2.01, "PBE0-D3(BJ)": 2.0, "r²SCAN-D4": 2.1, "B2GP-PLYP-D3(BJ)": 2.0, "CCSD(T)": 2.03}, {"member": "e⁻ + InFCl → InCl + F⁻", "ωB97M-V": -0.63, "PBE0-D3(BJ)": -0.56, "r²SCAN-D4": -0.4, "B2GP-PLYP-D3(BJ)": -0.76, "CCSD(T)": -0.69}, {"member": "e⁻ + InFCl2 → InCl2 + F⁻", "ωB97M-V": 1.15, "PBE0-D3(BJ)": 1.08, "r²SCAN-D4": 1.12, "B2GP-PLYP-D3(BJ)": 1.05, "CCSD(T)": 1.2}], "agreement": {"margin": 0.05, "all methods": {"on_each_member's_sign": {"agree": 3, "disagree": 0}, "on_each_pair's_order": {"agree": 3, "disagree": 0}}, "PBE0-D3(BJ) against ωB97M-V": {"on_each_member's_sign": {"agree": 3, "disagree": 0}, "on_each_pair's_order": {"agree": 3, "disagree": 0}, "mean_difference": -0.00333, "mean_absolute_difference_as_percent_of_the_mean_size": 4.0, "mean_absolute_difference_in_changes_between_members_as_percent_of_their_mean_size": 5.3}, "r²SCAN-D4 against ωB97M-V": {"on_each_member's_sign": {"agree": 3, "disagree": 0}, "on_each_pair's_order": {"agree": 3, "disagree": 0}, "mean_difference": 0.0967, "mean_absolute_difference_as_percent_of_the_mean_size": 9.2, "mean_absolute_difference_in_changes_between_members_as_percent_of_their_mean_size": 9.8}, "B2GP-PLYP-D3(BJ) against ωB97M-V": {"on_each_member's_sign": {"agree": 3, "disagree": 0}, "on_each_pair's_order": {"agree": 3, "disagree": 0}, "mean_difference": -0.08, "mean_absolute_difference_as_percent_of_the_mean_size": 6.3, "mean_absolute_difference_in_changes_between_members_as_percent_of_their_mean_size": 4.5}, "CCSD(T) against ωB97M-V": {"on_each_member's_sign": {"agree": 3, "disagree": 0}, "on_each_pair's_order": {"agree": 3, "disagree": 0}, "mean_difference": 0.00333, "mean_absolute_difference_as_percent_of_the_mean_size": 3.4, "mean_absolute_difference_in_changes_between_members_as_percent_of_their_mean_size": 4.2}}}, {"quantity": "the threshold at 0 K of dissociative ionisation, in eV", "methods_and_checks": ["A threshold is the least energy that an electron has to bring for the parts at rest, with no barrier or resonance calculated, and a negative one means that the step gives out energy. Single points in PySCF, in a triple-zeta basis with diffuse functions (quadruple zeta for CCSD(T)), on ωB97X-D3(BJ) structures, with a shared spin–orbit shift and, unless the value is vertical, zero-point energy. A member may never have been made. Each ion has the lowest form that any start reached. Other isomers weren't searched for, and may lie lower. The check that follows covers only the members that are marked as within it. On 16 measured thresholds of dissociative ionisation (of halomethanes, three hydrides and three carbonyls), ωB97M-V is off by a mean of 0.25 eV (2.1%), which passes the limit of 3% that was set beforehand, as do its trends."], "members": [{"member": "e⁻ + InF → In⁺ + F + 2 e⁻", "ωB97M-V": 11.11, "PBE0-D3(BJ)": 11.04, "r²SCAN-D4": 11.3, "B2GP-PLYP-D3(BJ)": 11.09, "CCSD(T)": 11.13}, {"member": "e⁻ + InFCl2 → InCl2⁺ + F + 2 e⁻", "ωB97M-V": 12.58, "PBE0-D3(BJ)": 12.44, "r²SCAN-D4": 12.65, "B2GP-PLYP-D3(BJ)": 12.54, "CCSD(T)": 12.66}], "agreement": {"margin": 0.05, "all methods": {"on_each_member's_sign": {"agree": 2, "disagree": 0}, "on_each_pair's_order": {"agree": 1, "disagree": 0}}, "PBE0-D3(BJ) against ωB97M-V": {"on_each_member's_sign": {"agree": 2, "disagree": 0}, "on_each_pair's_order": {"agree": 1, "disagree": 0}, "mean_difference": -0.105, "mean_absolute_difference_as_percent_of_the_mean_size": 0.9, "mean_absolute_difference_in_changes_between_members_as_percent_of_their_mean_size": 4.8}, "r²SCAN-D4 against ωB97M-V": {"on_each_member's_sign": {"agree": 2, "disagree": 0}, "on_each_pair's_order": {"agree": 1, "disagree": 0}, "mean_difference": 0.13, "mean_absolute_difference_as_percent_of_the_mean_size": 1.1, "mean_absolute_difference_in_changes_between_members_as_percent_of_their_mean_size": 8.2}, "B2GP-PLYP-D3(BJ) against ωB97M-V": {"on_each_member's_sign": {"agree": 2, "disagree": 0}, "on_each_pair's_order": {"agree": 1, "disagree": 0}, "mean_difference": -0.03, "mean_absolute_difference_as_percent_of_the_mean_size": 0.3, "mean_absolute_difference_in_changes_between_members_as_percent_of_their_mean_size": 1.4}, "CCSD(T) against ωB97M-V": {"on_each_member's_sign": {"agree": 2, "disagree": 0}, "on_each_pair's_order": {"agree": 1, "disagree": 0}, "mean_difference": 0.05, "mean_absolute_difference_as_percent_of_the_mean_size": 0.4, "mean_absolute_difference_in_changes_between_members_as_percent_of_their_mean_size": 4.1}}}, {"quantity": "the threshold at 0 K of dissociative attachment, with the electron on what remains, in eV", "methods_and_checks": ["A threshold is the least energy that an electron has to bring for the parts at rest, with no barrier or resonance calculated, and a negative one means that the step gives out energy. Single points in PySCF, in a triple-zeta basis with diffuse functions (quadruple zeta for CCSD(T)), on ωB97X-D3(BJ) structures, with a shared spin–orbit shift and, unless the value is vertical, zero-point energy. A member may never have been made. Each ion has the lowest form that any start reached. Other isomers weren't searched for, and may lie lower. Thresholds of attachment aren't checked against measurements."], "members": [{"member": "e⁻ + InF → In⁻ + F", "note": "One determinant may give only part of the spin–orbit lowering of the free In⁻, so thresholds that produce it may be too high.", "ωB97M-V": 5.11, "PBE0-D3(BJ)": 4.85, "r²SCAN-D4": 4.94, "B2GP-PLYP-D3(BJ)": 5.12, "CCSD(T)": 5.07}, {"member": "e⁻ + InFCl2 → InCl2⁻ + F", "ωB97M-V": 1.18, "PBE0-D3(BJ)": 1.09, "r²SCAN-D4": 1.21, "B2GP-PLYP-D3(BJ)": 1.06, "CCSD(T)": 1.18}], "agreement": {"margin": 0.05, "all methods": {"on_each_member's_sign": {"agree": 2, "disagree": 0}, "on_each_pair's_order": {"agree": 1, "disagree": 0}}, "PBE0-D3(BJ) against ωB97M-V": {"on_each_member's_sign": {"agree": 2, "disagree": 0}, "on_each_pair's_order": {"agree": 1, "disagree": 0}, "mean_difference": -0.175, "mean_absolute_difference_as_percent_of_the_mean_size": 5.6, "mean_absolute_difference_in_changes_between_members_as_percent_of_their_mean_size": 4.3}, "r²SCAN-D4 against ωB97M-V": {"on_each_member's_sign": {"agree": 2, "disagree": 0}, "on_each_pair's_order": {"agree": 1, "disagree": 0}, "mean_difference": -0.07, "mean_absolute_difference_as_percent_of_the_mean_size": 3.2, "mean_absolute_difference_in_changes_between_members_as_percent_of_their_mean_size": 5.1}, "B2GP-PLYP-D3(BJ) against ωB97M-V": {"on_each_member's_sign": {"agree": 2, "disagree": 0}, "on_each_pair's_order": {"agree": 1, "disagree": 0}, "mean_difference": -0.055, "mean_absolute_difference_as_percent_of_the_mean_size": 2.1, "mean_absolute_difference_in_changes_between_members_as_percent_of_their_mean_size": 3.3}, "CCSD(T) against ωB97M-V": {"on_each_member's_sign": {"agree": 2, "disagree": 0}, "on_each_pair's_order": {"agree": 1, "disagree": 0}, "mean_difference": -0.02, "mean_absolute_difference_as_percent_of_the_mean_size": 0.6, "mean_absolute_difference_in_changes_between_members_as_percent_of_their_mean_size": 1.0}}}]}